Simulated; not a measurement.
{"formula": "RbK2VBr6", "space_group": "R3", "property": "effective masses", "method": {"name": "r²SCAN+U+rVV10 without spin–orbit coupling or phonons, as the bare bands' conductivity masses, averaged over each edge's carriers at 300 K", "program": "The DFT code and BoltzTraP2 26.3.1"}, "notes": ["A carrier's mass is the harmonic mean over directions.", "The distance to the next band is the least at one k-point, among the states within 0.1 eV of the edge.", "A density-of-states mass is that of one band with both spins which would hold as many carriers.", "The moments are held in their order, which a real crystal may have lost at 300 K. Another order, even of nearly the same energy, can halve or double a heavy mass.", "These masses can depend strongly on the U, and with the same U two codes differed by a quarter in one of our tests. Real carriers in such a crystal may hop as small polarons, which are left out.", "Coordinates of k are in the reciprocal axes of the conventional cell.", "The remaining notes are on the crystal's structure and ground state.", "In our tests on five chlorides and bromides, the gap in r²SCAN with a U was up to 1.5 eV too narrow.", "r²SCAN+U+rVV10 can choose the wrong magnetic order, or give one to a crystal that really has none."], "caution": "Some of these results are doubtful; see the notes after them.", "values": {"electron_mass_mₑ": 16, "electron_masses_by_direction_mₑ": {"in the ab plane": 14, "along c": 26}, "electron_density_of_states_mass_mₑ": 5.0, "effective_density_of_conduction_states_at_300_K_per_cm3": 2.8e+20, "conduction_bottom_at": "Γ", "distance_to_the_next_conduction_band_of_its_spin_eV": 1.22, "distance_to_the_conduction_bottom_of_the_other_spin_eV": 1.22, "hole_mass_mₑ": 14, "hole_masses_by_direction_mₑ": {"in the ab plane": 13, "along c": 16}, "hole_density_of_states_mass_mₑ": 12, "effective_density_of_valence_states_at_300_K_per_cm3": 1.1e+21, "valence_top_at": "near k = (0.45, −0.1, 1.22)", "distance_to_the_next_valence_band_of_its_spin_eV": 0.0, "distance_to_the_valence_top_of_the_other_spin_eV": 0.38}, "structure": {"cell": {"a": 7.964, "c": 19.042}, "sites": [["Rb", "3a", 0, 0, 0], ["K", "3a", 0, 0, 0.2175], ["K", "3a", 0, 0, 0.7252], ["V", "3a", 0, 0, 0.5063], ["Br", "9b", 0.0291, 0.7556, 0.5854], ["Br", "9b", 0.0879, 0.3807, 0.0987]], "relaxed_in": "r²SCAN+U+rVV10 (U = 1 eV on V)", "starting_structure": "a calculated one from the Alexandria database"}, "ground_state": {"method": "r²SCAN+U+rVV10", "program": "dft", "energy_above_hull_meV_per_atom": 60, "magnetic_order": "ferromagnetic", "kind_of_order_is_decided_in_this_method": false}, "notes_on_the_results": {"notes": ["The gap of these bands, 1.58 eV, is well under HSE06's, 2.91, but HSE06 can overstate the gaps of such compounds, so either may be the nearer.", "The remaining notes are on the crystal's structure and ground state.", "The magnetic order is undecided, since the lowest states are too close to rank with confidence. The spins lie 7.8 Å or more apart and hardly couple, so they would be paramagnetic at all but the lowest temperatures.", "The gap depends on the order: in r²SCAN+U+rVV10 and on the same k-points, another state, with opposed spins and no net moment, has a gap that is 0.05 eV wider."], "on_the_method": {"known_error": "We have no test on magnets or on bands as narrow as its electrons' and holes', whose masses depend strongly on the functional and the U, and whose real carriers often hop as small polarons."}}, "run_times": {"this_property": ["r²SCAN+U+rVV10 single point with band energies, 5 runs (10 atoms, 128 k-points, spin-polarised): from 15 s (bands at 1 k-point) to 1.7 min (bands at 210 k-points) on 16 vCPUs (Intel Xeon), summing to 5.2 min.", "BoltzTraP2, band interpolation and Boltzmann transport (10 atoms, 9 bands, 200 irreducible k-points): 5 s on 4 vCPUs (AMD EPYC).", "Together these used 83 vCPU-minutes."]}}